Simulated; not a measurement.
{"formula": "LiAcNbN3", "space_group": "C2/c", "property": "band gap", "method": {"name": "HSE06, without phonons or spin–orbit coupling, but for the values that name the coupling", "program": "dft", "known_error": "In our tests on 150 semiconductors to which it gave 1 to 4 eV, HSE06 missed the measured gap by 0.3 eV on average, and was up to about 1 eV too narrow in ionic ones."}, "notes": ["The change that spin–orbit coupling makes to the gap is from HSE06 made self-consistent with it.", "Coordinates of k are in the reciprocal axes of the conventional cell."], "structure": {"cell": {"a": 5.565, "b": 11.015, "c": 5.58, "beta": 101.43}, "sites": [["Li", "4e", 0, 0.063, 0.25], ["Ac", "4e", 0, 0.7644, 0.25], ["Nb", "4e", 0, 0.4502, 0.25], ["N", "4e", 0, 0.2704, 0.25], ["N", "8f", 0.2294, 0.4504, 0.9877]], "relaxed_in": "r²SCAN", "starting_structure": "a calculated one from the Alexandria database"}, "values": {"band_gap_eV": 1.78, "gap_type": "indirect", "valence_top_at": "Γ", "conduction_bottom_at": "zone-boundary point k = (0, 1, 0)", "least_direct_gap_eV": 2.11, "least_direct_gap_at": "zone-boundary point k = (0, 1, 0)", "band_gap_with_spin_orbit_eV": 1.79, "least_direct_gap_with_spin_orbit_eV": 2.06}, "ground_state": {"method": "r²SCAN", "program": "dft", "energy_above_hull_meV_per_atom": 9, "band_gap_eV": 1.29, "band_gap_with_spin_orbit_eV": 1.3, "magnetic_order": "none"}, "run_times": {"this_property": ["HSE06 single point with band energies, 2 runs (12 atoms): 18 s (3×3×3 k-mesh, bands at 1 k-point) and 34 s (96 k-points, bands at 3 k-points) on 16 vCPUs (Intel Xeon).", "HSE06+SOC single point with band energies (12 atoms, 3×3×3 k-mesh, bands at 1 k-point): 4.5 min on 32 vCPUs (Intel Xeon).", "Together these used 2.6 vCPU-hours."]}}